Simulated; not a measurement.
{"formula": "Ti6Rh7Al16", "space_group": "Fm-3m", "property": "electric field gradients and quadrupole couplings", "method": {"name": "r²SCAN", "program": "dft", "known_error": "In our tests on 74 crystals, none a known magnet or with a U, 83 quadrupole couplings lay typically 10% from the measured ones, but small ones can be far off, and in four salts with nearly degenerate d orbitals Fe's Mössbauer splittings were mostly 1.6 to 3 times too large."}, "notes": ["The gradients are for atoms at rest. Vzz is the tensor's principal value of largest size. A coupling is the size of eQVzz/h, for the isotope's tabulated quadrupole moment Q (Stone, IAEA, INDC(NDS)-0833, 2021). A site's number counts its element's sites in the structure's order.", "The gradients are those of the magnetic state, whose order, uneven filling of the orbitals or slight distortion can give a site a gradient or an asymmetry that the structure's symmetry forbids. Where it makes a site's atoms differ, the largest is given. An NQR line leaves out the hyperfine field of that order, which would split it."], "caution": "Some of these results are doubtful; see the notes after them.", "structure": {"cell": {"a": 12.044}, "sites": [["Ti", "24e", 0.321, 0, 0], ["Rh", "4a", 0, 0, 0], ["Rh", "24d", 0, 0.25, 0.25], ["Al", "32f", 0.1199, 0.1199, 0.1199], ["Al", "32f", 0.341, 0.341, 0.341]], "relaxed_in": "r²SCAN", "starting_structure": "a calculated one from the Materials Project"}, "values": {"sites": {"Ti": {"Vzz_1e21_V_per_m2": 3.87, "asymmetry": 0.0, "isotope": "49Ti", "quadrupole_coupling_size_MHz": 23.1, "highest_NQR_line_MHz": 4.95}, "Rh1": {"Vzz_1e21_V_per_m2": 0.0}, "Rh2": {"Vzz_1e21_V_per_m2": -3.28, "asymmetry": 0.91}, "Al1": {"Vzz_1e21_V_per_m2": -0.37, "asymmetry": 0.0, "Vzz_axis": "along ⟨111⟩ (towards a neighbouring Rh)", "isotope": "27Al", "quadrupole_coupling_size_MHz": 1.31, "highest_NQR_line_MHz": 0.394}, "Al2": {"Vzz_1e21_V_per_m2": 2.2, "asymmetry": 0.0, "Vzz_axis": "along ⟨111⟩", "isotope": "27Al", "quadrupole_coupling_size_MHz": 7.81, "highest_NQR_line_MHz": 2.34}}}, "ground_state": {"method": "r²SCAN", "program": "dft", "energy_above_hull_meV_per_atom": 19, "magnetic_order": "ferromagnetic", "kind_of_order_is_decided_in_this_method": false}, "notes_on_the_results": {"notes": ["By Löwdin's projections, Al1's p orbital along the axis of Vzz holds 0.72 electrons, and the two across it 0.77 each on average; Al2's p orbital along the axis of Vzz holds 0.75 electrons, and the two across it 0.81 each on average. These counts move charge from anions to cations, so they compare only between sites with like neighbours, and to about 0.03 electron. In our tests an imbalance of under 0.2 electron followed the gradient poorly.", "At Ti and Rh2, a coarser mesh of k-points may change the gradient by up to a quarter, or by 0.04 × 10²¹ V/m² where it is small.", "Where the asymmetry is near 1, Vzz's sign and axis say little.", "The remaining notes are on the crystal's structure and ground state.", "The magnetic order is undecided, since the lowest states are too close to rank with confidence. DFT often gives a metal weak moments that the real one lacks, so this one's may not be real."]}, "run_times": {"this_property": ["r²SCAN single point with electric field gradients, 2 runs (29 atoms, spin-polarised): 26 s (5×5×5 k-mesh) and 32 s (6×6×6 k-mesh) on 16 vCPUs (AMD EPYC).", "r²SCAN single point (29 atoms, 6×6×6 k-mesh, spin-polarised): 41 s on 16 vCPUs (AMD EPYC).", "Together these used 26 vCPU-minutes."]}}